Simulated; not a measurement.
{"formula": "CdS", "space_group": "F-43m", "property": "a dopant's or impurity's charge states, levels and formation energy", "of": {"defect": "interstitial Ta"}, "series": ["Guests between the atoms in CdS (F-43m)", "Ta between the atoms in different crystals"], "results": {"r²SCAN": {"method": {"name": "r²SCAN supercell at one k-point, searched from several starting structures in PBEsol, with more supplied afterwards, corrected for its size, and set against HSE06's band edges, with the energies of the states that are stable or nearly so from a larger supercell of 128 atoms", "program": "VASP 6.6.1 for the supercells and the alignment of the band edges, and our DFT code for the host's permittivities, gap in HSE06 and competing phases, with our own scripts for the search, the relaxations and the size correction", "known_error": "As it's run here, against 10 measured levels of interstitials (all in Si or Ge), this method was 0.08 eV off on average, or 7% of the gap (18% at worst), where guessing mid-gap is 27% off. Any that it didn't find in the gap (2) count as at its edge. That passed our mark. As it's run here, against 33 measured levels of 4d and 5d metals on a site (21 in Si or Ge), this method was 0.18 eV off on average, or 14% of the gap (35% at worst), and mostly too high, where guessing mid-gap is 26% off. Any that it didn't find in the gap (5) count as at its edge. That passed our mark. The tests of the method as it's run here weren't blind: the calculation, and our rules for which values count, were refined after results on those cases had been seen, though nothing was fitted to them. Formation energies were checked only for 8 interstitial 3d metals in Si, and were 0.43 eV (16%) from measured ones on average, and mostly too low.", "formation_energies": "They are VASP's, all lowered by 0.09 eV, which is our DFT code's difference from it on single points at a charge of +3, each with its own elements. That is because VASP's PAW files here are lighter."}, "values": {"host_band_gap_in_HSE06_eV": 2.11, "stable_charges": [5, 4, 3, 2, 1, 0], "further_charges_may_be_stable": true, "transition_levels": [{"charges": "+5/+4", "above_valence_band_eV": 0.43, "below_conduction_band_eV": 1.67}, {"charges": "+4/+3", "above_valence_band_eV": 0.95, "below_conduction_band_eV": 1.16}, {"charges": "+3/+2", "above_valence_band_eV": 1.55, "below_conduction_band_eV": 0.56}, {"charges": "+2/+1", "above_valence_band_eV": 1.82, "below_conduction_band_eV": 0.29}, {"charges": "+1/0", "above_valence_band_eV": null, "below_conduction_band_eV": null}], "formation_energy_with_fermi_level_at_valence_band_top_eV": {"+5": -1.84, "+4": -1.41, "+3": -0.46, "+2": 1.08, "+1": 2.91, "0": null}, "formation_energy_with_fermi_level_in_mid_gap_eV": 2.7, "growth_for_these_energies": {"favours_the_defect": "most", "chemical_potentials_from_elements_at_0_K_eV": {"Ta": -0.63}, "in_equilibrium_with": ["elemental Cd", "solid Ta₅S₈ (structure by analogy)"]}, "unpaired_electrons": {"+5": 0, "+4": 1, "+3": 2, "+2": 1, "+1": 2}, "capture_of_a_carrier": {"charge_before": 4, "captures": "electron", "zero_phonon_line_eV": 1.16, "relaxation_energy_eV": 0.36, "mean_phonon_energy_meV": 25, "huang_rhys_factor": 14.4, "classical_barrier_to_nonradiative_capture_eV": 0.44, "emission_peak_if_radiative_eV": 0.8, "emission_width_at_300_K_eV": 0.33}}, "bader_charges": {"method": "Bader's partition of r²SCAN's density in our DFT code, on VASP's structures and spins, in units of e. They are usually much smaller than formal charges.", "by_the_cell's_charge": {"+5": {"guest": 2.16, "nearest_neighbours": [{"element": "S", "count": 4, "mean_charge": -0.9, "in_the_perfect_crystal": -0.94}]}, "+4": {"guest": 1.95, "nearest_neighbours": [{"element": "S", "count": 4, "mean_charge": -0.95, "in_the_perfect_crystal": -0.94}]}, "+3": {"guest": 1.7, "nearest_neighbours": [{"element": "S", "count": 4, "mean_charge": -0.98, "in_the_perfect_crystal": -0.94}]}, "+2": {"guest": 1.48, "nearest_neighbours": [{"element": "Cd", "count": 1, "mean_charge": 0.47, "in_the_perfect_crystal": 0.94}, {"element": "S", "count": 3, "mean_charge": -0.96, "in_the_perfect_crystal": -0.94}]}, "+1": {"guest": 1.25, "nearest_neighbours": [{"element": "Cd", "count": 1, "mean_charge": 0.4, "in_the_perfect_crystal": 0.94}, {"element": "S", "count": 3, "mean_charge": -1.0, "in_the_perfect_crystal": -0.94}]}}}, "second_code": {"method": "Our DFT code repeated the stable states in r²SCAN as single points on VASP's structures and spins, with its own PAW files and its own energies of the elements. It then searched each for a lower electronic state, with the spin free and the atoms held. The structures, the band edges, any change in a larger supercell and any hydrogen-like estimate are taken from the first calculation, so those aren't checked.", "levels_above_valence_band": {"(+5/+4)": {"VASP_eV": 0.43, "dft_eV": 0.46, "difference_as_percent_of_the_gap": 1.3}, "(+4/+3)": {"VASP_eV": 0.95, "dft_eV": 0.97, "difference_as_percent_of_the_gap": 1.0}, "(+3/+2)": {"VASP_eV": 1.55, "dft_eV": 1.57, "difference_as_percent_of_the_gap": 1.2}, "(+2/+1)": {"VASP_eV": 1.82, "dft_eV": 1.83, "difference_as_percent_of_the_gap": 0.2}}, "formation_energy_from_the_elements_in_mid_gap": {"VASP_eV": 2.16, "dft_eV": 2.07, "difference_as_percent": -4.1}, "search_by_charge": {"+5": "It found no state more than 0.05 eV lower.", "+4": "It found no state more than 0.05 eV lower.", "+3": "It found no state more than 0.05 eV lower.", "+2": "It found no state more than 0.05 eV lower.", "+1": "It found no state more than 0.05 eV lower."}}, "g0w0": {"method": "Our DFT code ran G₀W₀ from r²SCAN, without spin–orbit coupling, on the host's own cell, with a k-mesh of 4×4×4, and on the defect's closed shells, with the supercell's 54 sites and one k-point. A closed shell's quasiparticle gives the level with the atoms held, and our own code corrects that for the cell's size, taking its charge as a point. VASP's energy of the relaxation that follows is added where an electron leaves, and subtracted where one arrives. A level that takes several electrons at once is the mean of its steps. These levels weren't converged in the cell's size or checked against measurements, and a d or f level can depend strongly on the functional from which G₀W₀ starts.", "host's_gap_eV": 2.37, "levels": {"(+5/+4)": {"r²SCAN's_level_as_percent_of_HSE06's_gap": 21, "G₀W₀'s_level_above_its_valence_band_eV": 0.67, "as_percent_of_its_gap": 28, "steps": [{"from_charge": 5, "to_charge": 4, "G₀W₀'s_level_with_the_atoms_held_eV": 0.9, "r²SCAN's_relaxation_energy_eV": 0.25, "further_fall_to_the_orientation_as_found_eV": 0.06, "note": "That relaxation is to the final state as relaxed again from its copy nearest the initial structure. The further fall is probably an artefact of this supercell and its k-point. It enters the level as a relaxation does, since the larger supercell's change counts from the orientation as found.", "change_in_a_larger_supercell_eV": 0.08}]}}}}, "HSE06": {"method": {"name": "HSE06 supercell at one k-point, with the atoms relaxed from where r²SCAN left them after a search in PBEsol, and also from where the other hybrid did, and from the structures that were supplied afterwards, and corrected for its size, with r²SCAN's changes of energy in a larger supercell of 128 atoms", "program": "Our DFT code, after the semilocal runs in VASP 6.6.1, with our own scripts for the search, the relaxations and the size correction", "known_error": "As it's run here, against 9 measured levels of interstitials (all in Si or Ge), this method was 0.13 eV off on average, or 12% of the gap (28% at worst), where guessing mid-gap is 26% off. Any that it didn't find in the gap (2) count as at its edge. That missed our pass mark, since it lacked over a fifth of the levels. It gave no value for 1 more. As it's run here, against 33 measured levels of 4d and 5d metals on a site (21 in Si or Ge), this method was 0.12 eV off on average, or 10% of the gap (32% at worst), and mostly too high, where guessing mid-gap is 26% off. Any that it didn't find in the gap (6) count as at its edge. That passed our mark. The tests of the method as it's run here weren't blind: the calculation, and our rules for which values count, were refined after results on those cases had been seen, though nothing was fitted to them."}, "values": {"host_band_gap_eV": 2.11, "stable_charges": [5, 4, 3, 2, 1, 0], "further_charges_may_be_stable": true, "transition_levels": [{"charges": "+5/+4", "above_valence_band_eV": 0.44, "below_conduction_band_eV": 1.67}, {"charges": "+4/+3", "above_valence_band_eV": 0.9, "below_conduction_band_eV": 1.21}, {"charges": "+3/+2", "above_valence_band_eV": 1.67, "below_conduction_band_eV": 0.44}, {"charges": "+2/+1", "above_valence_band_eV": 1.84, "below_conduction_band_eV": 0.26}, {"charges": "+1/0", "above_valence_band_eV": null, "below_conduction_band_eV": null}], "capture_of_a_carrier": {"charge_before": 4, "captures": "electron", "zero_phonon_line_eV": 1.21, "relaxation_energy_eV": 0.44, "mean_phonon_energy_meV": 27, "huang_rhys_factor": 16.1, "classical_barrier_to_nonradiative_capture_eV": 0.34, "emission_peak_if_radiative_eV": 0.77, "emission_width_at_300_K_eV": 0.37}}}, "DD-RSH-CAM": {"method": {"name": "DD-RSH-CAM supercell at one k-point, with the atoms relaxed from where r²SCAN left them after a search in PBEsol, and from the structures that were supplied afterwards, and corrected for its size, with r²SCAN's changes of energy in a larger supercell of 128 atoms", "program": "Our DFT code, after the semilocal runs in VASP 6.6.1, with our own scripts for the search, the relaxations and the size correction", "known_error": "As it's run here, against 9 measured levels of interstitials (all in Si or Ge), this method was 0.23 eV off on average, or 20% of the gap (54% at worst), and mostly too high, where guessing mid-gap is 26% off. Any that it didn't find in the gap (2) count as at its edge. That missed our pass mark, since it lacked over a fifth of the levels. It gave no value for 1 more. As it's run here, against 31 measured levels of 4d and 5d metals on a site (21 in Si or Ge), this method was 0.17 eV off on average, or 13% of the gap (32% at worst), and mostly too high, where guessing mid-gap is 25% off. Any that it didn't find in the gap (6) count as at its edge. That passed our mark. It gave no value for 2 more. The tests of the method as it's run here weren't blind: the calculation, and our rules for which values count, were refined after results on those cases had been seen, though nothing was fitted to them."}, "values": {"host_band_gap_eV": 2.68, "stable_charges": [5, 4, 3, 1, 0], "further_charges_may_be_stable": true, "transition_levels": [{"charges": "+5/+4", "above_valence_band_eV": 0.67, "below_conduction_band_eV": 2.01}, {"charges": "+4/+3", "above_valence_band_eV": 1.11, "below_conduction_band_eV": 1.57}, {"charges": "+3/+1", "above_valence_band_eV": 2.2, "below_conduction_band_eV": 0.48}, {"charges": "+1/0", "above_valence_band_eV": null, "below_conduction_band_eV": null}]}}}, "formation_energy_from_the_elements_in_mid_gap": {"about": "The guest comes from its element at 0 K, and any atom that it replaces returns to its own, so no compound limits their chemical potentials. The Fermi level is in the middle of HSE06's gap, and each method has its own lowest charge there. The elements have r²SCAN's structures and magnetic orders in each method, but for weak moments and moves worth under 0.05 eV, and any change that r²SCAN found in a larger supercell is added in each. Unless it's noted otherwise, the r²SCAN and rev-vdW-DF2 values are VASP's, shifted by our DFT code's difference from it on single points in r²SCAN. The HSE06 value comes from the same code and supercells as its levels, with no dispersion forces. The rev-vdW-DF2 value comes from single points in VASP on r²SCAN's structures and spins, at each charge within 0.5 eV of the lowest in r²SCAN. HSE06's and rev-vdW-DF2's formation energies haven't been checked against measurements. The charge in mid-gap is +3 in r²SCAN, +3 in HSE06, +4 in rev-vdW-DF2. HSE06's value rests on elemental Ta, and a hybrid is poorly suited to a metal with partly filled d bands.", "r²SCAN": {"program": "VASP, shifted towards our DFT code", "charge": 3, "energy_eV": 2.07}, "HSE06": {"program": "our DFT code", "charge": 3, "energy_eV": 2.06, "by_charge_with_fermi_level_at_valence_band_top_eV": {"+5": -2.44, "+4": -2.0, "+3": -1.1, "+2": 0.56, "+1": 2.41}}, "rev-vdW-DF2": {"program": "VASP, shifted towards our DFT code", "charge": 4, "energy_eV": 2.48}, "agreement": {"on_the_sign": "they agree", "spread_eV": 0.42, "spread_as_percent_of_the_mean_size": 19}}, "explaining_quantities": {"about": "These are for the first supercell, and the charges that came out stable, except those whose energy is only an estimate. Each functional relaxes from the last one's structure, and stops once it's predicted to gain under 8 meV more (16 in r²SCAN, after its first step), so distances may be a few hundredths of an Å off its own minimum, or still the last one's. One k-point can split bonds that should be equal, by as much as 6% for a soft centre in a narrow gap, and so a splitting of that size doesn't show a real distortion. A guest's move off its site may be false too. Orbitals are Kohn–Sham ones at the supercell's one k-point, which misses the band edges, and count from that functional's own valence-band top with no correction for the cell's charge, so they aren't transition levels. The nearest atoms needn't all be bonded.", "host_band_edges_on_r²SCAN's_structure_with_the_mean_potentials_aligned": {"r²SCAN": {"valence_band_top_eV": 0.0, "conduction_band_bottom_eV": 1.53}, "HSE06": {"valence_band_top_eV": -0.39, "conduction_band_bottom_eV": 1.72}}, "host_static_permittivity_in_r²SCAN_principal_values": [9.1, 9.1, 9.1], "r²SCAN": {"moments_and_shares": "within VASP's atomic spheres", "by_charge": {"+5": {"nearest_atoms_Å": {"S": [2.29, 2.3, 2.3, 2.31]}, "largest_move_of_a_host_atom_Å": 3.02, "the_cell's_moment_μB": 0, "highest_filled_orbital": {"eV": -0.16, "percent_on_the_guest": 0}, "lowest_empty_orbital": {"eV": 1.54, "percent_on_the_guest": 70}}, "+4": {"nearest_atoms_Å": {"S": [2.35, 2.35, 2.36, 2.36]}, "largest_move_of_a_host_atom_Å": 2.95, "the_cell's_moment_μB": 1, "moment_on_the_guest_μB": 0.62, "highest_filled_orbital": {"eV": 1.18, "percent_on_the_guest": 71}, "lowest_empty_orbital": {"eV": 1.82, "percent_on_the_guest": 74}}, "+3": {"no_atom_moved_in_this_functional": true, "nearest_atoms_Å": {"S": [2.38, 2.38, 2.46, 2.46]}, "largest_move_of_a_host_atom_Å": 2.97, "the_cell's_moment_μB": 2, "moment_on_the_guest_μB": 1.2, "highest_filled_orbital": {"eV": 1.47, "percent_on_the_guest": 75}, "lowest_empty_orbital": {"eV": 2.12, "percent_on_the_guest": 4}}, "+2": {"nearest_atoms_Å": {"S": [2.33, 2.33, 2.41], "Cd": [2.63]}, "largest_move_of_a_host_atom_Å": 1.43, "the_cell's_moment_μB": 1, "moment_on_the_guest_μB": 0.65, "highest_filled_orbital": {"eV": 1.43, "percent_on_the_guest": 74}, "lowest_empty_orbital": {"eV": 2.12, "percent_on_the_guest": 75}}, "+1": {"nearest_atoms_Å": {"S": [2.43, 2.44, 2.45], "Cd": [2.58]}, "largest_move_of_a_host_atom_Å": 1.35, "the_cell's_moment_μB": 2, "moment_on_the_guest_μB": 1.2, "highest_filled_orbital": {"eV": 1.84, "percent_on_the_guest": 73}, "lowest_empty_orbital": {"eV": 2.41, "percent_on_the_guest": 8}}}}, "HSE06": {"moments_and_shares": "Hirshfeld's and Voronoi's, in our DFT code", "by_charge": {"+5": {"nearest_atoms_Å": {"S": [2.29, 2.29, 2.3, 2.3]}, "largest_move_of_a_host_atom_Å": 3.0, "the_cell's_moment_μB": 0, "highest_filled_orbital": {"eV": -0.2, "percent_on_the_guest": 0}, "lowest_empty_orbital": {"eV": 2.23, "percent_on_the_guest": 47}}, "+4": {"nearest_atoms_Å": {"S": [2.35, 2.35, 2.36, 2.36]}, "largest_move_of_a_host_atom_Å": 2.94, "the_cell's_moment_μB": 1, "moment_on_the_guest_μB": 0.7, "highest_filled_orbital": {"eV": 1.18, "percent_on_the_guest": 53}, "lowest_empty_orbital": {"eV": 2.53, "percent_on_the_guest": 52}}, "+3": {"nearest_atoms_Å": {"S": [2.4, 2.4, 2.46, 2.46]}, "largest_move_of_a_host_atom_Å": 2.98, "the_cell's_moment_μB": 2, "moment_on_the_guest_μB": 1.42, "highest_filled_orbital": {"eV": 1.53, "percent_on_the_guest": 57}, "lowest_empty_orbital": {"eV": 2.77, "percent_on_the_guest": 3}}, "+2": {"nearest_atoms_Å": {"S": [2.32, 2.32, 2.39], "Cd": [2.59]}, "largest_move_of_a_host_atom_Å": 1.42, "the_cell's_moment_μB": 1, "moment_on_the_guest_μB": 0.75, "highest_filled_orbital": {"eV": 1.47, "percent_on_the_guest": 59}, "lowest_empty_orbital": {"eV": 2.9, "percent_on_the_guest": 53}}, "+1": {"nearest_atoms_Å": {"S": [2.42, 2.42, 2.43], "Cd": [2.59]}, "largest_move_of_a_host_atom_Å": 1.39, "the_cell's_moment_μB": 2, "moment_on_the_guest_μB": 1.44, "highest_filled_orbital": {"eV": 1.96, "percent_on_the_guest": 59}, "lowest_empty_orbital": {"eV": 3.0, "percent_on_the_guest": 4}}}}, "DD-RSH-CAM": {"moments_and_shares": "Hirshfeld's and Voronoi's, in our DFT code", "by_charge": {"+5": {"nearest_atoms_Å": {"S": [2.28, 2.29, 2.3, 2.3]}, "largest_move_of_a_host_atom_Å": 3.01, "the_cell's_moment_μB": 0, "highest_filled_orbital": {"eV": -0.21, "percent_on_the_guest": 0}, "lowest_empty_orbital": {"eV": 2.79, "percent_on_the_guest": 47}}, "+4": {"nearest_atoms_Å": {"S": [2.34, 2.34, 2.36, 2.36]}, "largest_move_of_a_host_atom_Å": 2.94, "the_cell's_moment_μB": 1, "moment_on_the_guest_μB": 0.72, "highest_filled_orbital": {"eV": 1.05, "percent_on_the_guest": 53}, "lowest_empty_orbital": {"eV": 3.13, "percent_on_the_guest": 52}}, "+3": {"nearest_atoms_Å": {"S": [2.39, 2.39, 2.46, 2.46]}, "largest_move_of_a_host_atom_Å": 3.0, "the_cell's_moment_μB": 2, "moment_on_the_guest_μB": 1.46, "highest_filled_orbital": {"eV": 1.42, "percent_on_the_guest": 57}, "lowest_empty_orbital": {"eV": 3.38, "percent_on_the_guest": 3}}, "+1": {"nearest_atoms_Å": {"S": [2.42, 2.42, 2.42], "Cd": [2.59]}, "largest_move_of_a_host_atom_Å": 1.4, "the_cell's_moment_μB": 2, "moment_on_the_guest_μB": 1.49, "highest_filled_orbital": {"eV": 1.89, "percent_on_the_guest": 59}, "lowest_empty_orbital": {"eV": 3.61, "percent_on_the_guest": 4}}}}}, "structure": {"host": {"relaxed_in": "r²SCAN", "relaxed_by": "our DFT code", "cell": {"a": 5.878}, "sites": [["Cd", "4a", 0, 0, 0], ["S", "4c", 0.25, 0.25, 0.25]], "starting_structure": "a measured one from the Crystallography Open Database"}, "defect_in_r²SCAN": {"supercell_vectors_Å": [[-8.816, 0.0, 8.816], [0.0, 8.816, 8.816], [-8.816, 8.816, 0.0]], "the_16_nearest_atoms_from_the_guest_by_charge_Å": {"+5": [["S", -1.34, 1.3, -1.33], ["S", 1.34, 1.3, 1.34], ["S", -1.34, -1.33, 1.32], ["S", 1.32, -1.36, -1.32], ["Cd", -0.03, -3.14, 0.01], ["Cd", 2.96, 2.9, -0.11], ["Cd", -0.12, 2.9, 2.97], ["Cd", 0.1, 2.9, -2.98], ["Cd", -2.98, 2.91, 0.11], ["Cd", 3.0, -0.12, 3.0], ["Cd", -3.0, -0.12, -3.01], ["Cd", 3.08, 0.02, -3.1], ["Cd", -3.11, 0.02, 3.09], ["Cd", 3.28, -3.24, 0.19], ["Cd", -0.21, -3.25, -3.3], ["Cd", 0.21, -3.26, 3.3]], "+4": [["S", 1.41, -1.23, -1.42], ["S", -1.42, -1.23, 1.41], ["S", -1.35, 1.41, -1.33], ["S", 1.34, 1.42, 1.33], ["Cd", -0.01, 3.16, 0.01], ["Cd", 2.96, -2.78, 0.07], ["Cd", -0.08, -2.78, -2.96], ["Cd", 0.06, -2.78, 2.96], ["Cd", -2.97, -2.79, -0.07], ["Cd", -2.98, 0.22, 2.97], ["Cd", 2.97, 0.21, -2.99], ["Cd", 3.03, 0.13, 3.04], ["Cd", -3.05, 0.12, -3.04], ["Cd", 3.23, 3.29, -0.16], ["Cd", 0.16, 3.31, -3.25], ["Cd", -3.26, 3.31, 0.16]], "+3": [["S", 1.41, -1.32, -1.4], ["S", -1.41, -1.32, 1.39], ["S", -1.41, 1.44, -1.41], ["S", 1.41, 1.44, 1.41], ["Cd", -0.01, 3.07, 0.0], ["Cd", -0.02, -2.85, -2.93], ["Cd", 0.01, -2.86, 2.92], ["Cd", 2.93, -2.86, 0.03], ["Cd", -2.94, -2.86, -0.03], ["Cd", 2.95, 0.1, -2.95], ["Cd", -2.95, 0.1, 2.94], ["Cd", 3.02, 0.02, 3.02], ["Cd", -3.03, 0.02, -3.02], ["Cd", 3.18, 3.07, -0.04], ["Cd", -3.19, 3.08, 0.04], ["Cd", 0.05, 3.1, -3.19]], "+2": [["S", 0.87, -0.69, -2.06], ["S", -2.06, -0.68, 0.87], ["S", 0.8, 2.13, 0.8], ["Cd", -1.47, 1.61, -1.47], ["Cd", -0.52, -2.22, 2.35], ["Cd", 2.35, -2.22, -0.52], ["Cd", 2.29, 0.66, 2.3], ["S", 0.86, -3.72, 0.86], ["S", 3.84, -0.74, 0.86], ["S", 0.86, -0.74, 3.84], ["Cd", -3.62, -2.21, -0.69], ["Cd", -0.7, -2.22, -3.61], ["Cd", 2.3, 3.72, -0.7], ["Cd", 2.39, 0.87, -3.62], ["Cd", -3.63, 0.88, 2.4], ["Cd", -0.7, 3.73, 2.3]], "+1": [["S", 0.74, -0.8, -2.17], ["S", -2.18, -0.79, 0.75], ["S", 0.8, 2.16, 0.82], ["Cd", -1.45, 1.59, -1.42], ["Cd", 2.23, 0.56, 2.24], ["Cd", -0.67, -2.25, 2.22], ["Cd", 2.22, -2.27, -0.65], ["S", 3.75, -0.83, 0.77], ["S", 0.75, -0.83, 3.77], ["S", 0.76, -3.78, 0.78], ["Cd", 2.24, 3.65, -0.75], ["Cd", 2.24, 0.72, -3.66], ["Cd", -0.77, 3.65, 2.26], ["Cd", -3.67, 0.72, 2.24], ["Cd", -0.78, -2.29, -3.66], ["Cd", -3.67, -2.29, -0.75]]}}}, "notes": {"on all the methods": ["Charges from +5 to +1 were calculated, in a supercell of 54 atoms whose images lie 12.5 Å apart. There, at one mean-value k-point, away from Γ, VASP relaxed 94 defect structures with PBEsol, and then, with r²SCAN, the best at each charge that the defect held. A relaxation stops, often at its first step in the second functional, once it is predicted to gain under 4 meV more in the first or 8 meV in the second (16 after its first step), and that gain is counted. One that runs out of steps may have up to 50 meV left. The size correction (after Kumagai and Oba) uses a static permittivity of 9.1. Of the structures in PBEsol, 60 began from random places, at charges of +5, +4, +3, +2 and +1. Where PBEsol left other forms near the best there, the lowest few were relaxed in r²SCAN too. Last, eight in PBEsol began from the best structure of a nearby charge. That stage found no clearly lower state that is counted. After all that, three more structures were supplied, since other runs of ours suggested a lower state or a further stable charge. At +3 there was one that we had reached by relaxations, at this charge or others, from a starting structure with the guest in a host atom's place and that atom beside it. At +5 and +4 there were two that we had reached by relaxations, at this charge or others, from a structure that our searches by DFT had found for another guest in this crystal. Each was relaxed in r²SCAN in the first supercell and, if it was sound there, in the larger one, which decides. That lowered r²SCAN's own state by 0.28 eV at +5, 0.28 eV at +4 and 0.36 eV at +3. Each form that we had reached so was also tried in PBEsol at any nearby charge where it seemed promising, and only the best were supplied.", "But for what was supplied, only its likeliest places and some random ones were calculated, so a lower one may have been missed.", "A guest that takes a host atom's site, and leaves that atom between the others, can count as this defect too, but the search often misses such forms. The values aren't compared with those of the two as separate defects, which may cost less.", "At a charge of +5, +4 and +3 it has in effect taken one Cd's site in the first supercell, so the atom without a site is the host's.", "Only the nearest neighbours are listed, so longer bonds may be left out.", "Every value leaves out spin–orbit coupling, which in r²SCAN narrows the host's gap by 0.02 eV (1%). It is strong in the 5d shell of Ta, so any level or spin that involves that shell is less sure.", "The host was relaxed with its symmetry kept. On a coarser k-mesh that both codes took, VASP's gap with the supercell's PAW files differs from our DFT code's in HSE06 by −0.006 eV (−0.3%), and in DD-RSH-CAM by +0.008 eV (+0.3%).", "DD-RSH-CAM's share of exact exchange comes from the electronic permittivity in r²SCAN, and wasn't made self-consistent. Fitted to the screening in the random-phase approximation on r²SCAN's bands, its inverse range is 1.23 Å⁻¹.", "The search can still miss a lower structure. In 91 settled defects of a random sample, twelve further random starting structures at each charge that they held lowered the least energy at some Fermi level by over 0.1 eV in 11, in r²SCAN's first supercell. The median of those falls was 0.4 eV (17% of the gap), and the largest 1.9 eV. Counting unstable charges too, 27 of 424 states fell by over 0.1 eV. This record's values include no such further random structures.", "To scale any error here, 0.1 eV is 4.7% of this crystal's gap in HSE06. The tests and other runs of ours that the methods' notes cite mostly used earlier builds of the programs."], "on r²SCAN": ["Aligned by the mean electrostatic potential, HSE06's valence-band top lies 0.39 eV below r²SCAN's, and its conduction-band bottom 0.19 eV above r²SCAN's, whose gap is 1.53 eV with the supercell's settings. Unless it is said below, a deep level stays put while those edges move, so its depth changes by that edge's shift.", "That changed their energies by −0.07 eV at +5, +0.01 eV at +4, +0.04 eV at +3, −0.02 eV at +2 and −0.10 eV at +1. The results include those changes, while the structures and the relaxation that follows a capture are the first cell's. Any other charge takes the change of the nearest one that was repeated. Counting from the valence-band top, the first cell alone gave (+5/+4) at 0.35 eV; (+4/+3) at 0.93 eV; (+3/+2) at 1.60 eV; (+2/+1) at 1.90 eV; (+1/0) not settled.", "The level (+1/0) isn't given: a further electron may well be held like the one before it, but this method can't show how deeply. It isn't known whether the defect can turn negative.", "At a charge of +3, with two unpaired electrons and 85% of the atoms' spin on one Ta, it has 4 S at 2.38 to 2.46 Å, and one Cd atom has moved 3.0 Å away from it. At a charge of +2, with one unpaired electron and 85% of the atoms' spin on one Ta, it has 3 S at 2.33 to 2.41 Å and 1 Cd at 2.63 Å, and one Cd atom has moved 1.4 Å away from it. At a charge of +4, with one unpaired electron and 83% of the atoms' spin on one Ta, it has 4 S at 2.36 Å, and one Cd atom has moved 2.9 Å away from it. At a charge of +1, with two unpaired electrons and 86% of the atoms' spin on one Ta, it has 3 S at 2.44 Å and 1 Cd at 2.58 Å, and one Cd atom has moved 1.3 Å away from it. At a charge of +5, it has 4 S at 2.30 Å, and one Cd atom has moved 3.0 Å away from it.", "From its element at 0 K, whatever else that would form, it costs 0.63 eV less.", "At a charge of +4 the defect can capture an electron from the conduction-band bottom, which frees 1.16 eV. The atoms then move, by 4.6 amu^½ Å in mass-weighted distance, and give 0.36 eV to phonons, so the emission peaks at 0.80 eV. Of that relaxation, 0.05 eV is the correction for the cell's size, mostly for the ions' polarisation beyond it. The motion and its forces are only those within the cell. By the forces that set off that motion, the phonons' mean energy is 25 meV, and so the Huang–Rhys factor is 14. That makes the band 0.22 eV wide at half its height in the cold, and 0.33 eV at 300 K. The two states' parabolas cross 0.44 eV up, which is the classical barrier to capture without light. Any error in HSE06's gap passes into these energies. Stiff modes rule the phonons' mean energy, so the Huang–Rhys factor is a lower bound. This isn't the light of a transition within Ta's own d or f shells, which wasn't calculated. In our tests of an earlier version of this method in GaN, emission peaks were 0.15 to 0.9 eV too low, or 4 to 26% of its gap.", "Where Ta has a partly filled d or f shell, its levels are less sure, since r²SCAN misplaces such a shell. At a charge of +5 the correction for the cell's size is 4.7 eV. It takes the charge as a point, and hasn't been tested here at so high a charge, so what rests on that state is less sure than usual.", "These numbers aren't settled, and are only for information. With the Fermi level at the valence-band top, the formation energy came out at 4.99 eV or less at a charge of 0. A bound isn't a run's energy, but that of the next charge with a weakly bound carrier added.", "With the Fermi level less than 0.37 eV above the valence-band top its energy is below zero, so it would form until it had pushed the Fermi level back.", "The size correction reaches 4.7 eV in the first supercell, so the energy at a charge of +5, +4 and +3 is less sure.", "The chemical potentials rest on energies at 0 K in r²SCAN, by our DFT code, of the elements, the host and any competing phases, each relaxed within its symmetry and searched for lower magnetic states in small cells. Those phases were picked from lists of known and predicted crystals by earlier calculations and learned potentials' estimates, so one may have been missed. Unmeasured cells that seem to be only the host with a little of the guest weren't counted.", "The potentials depend on a compound of which our lists have no measured structure. If it isn't really so stable, the defect would usually cost less."], "on HSE06": ["Our DFT code then relaxed the perfect cell and eleven of the defect's structures in HSE06, on the same lattice. The perfect cell's atoms hardly moved. The valence-band top is the perfect cell's highest level, moved by HSE06's step from its k-point to the true top, and the gap of 2.1 eV is HSE06's by our DFT code.", "At each structure's end our DFT code searched for a lower electronic state, with the net spin free. The atoms were held in that search, so it can miss a state that is lower only once they have moved. For the states that count it found none more than 0.03 eV lower.", "At a charge of +3 the defect was also relaxed from the structure and spin that it has in DD-RSH-CAM, which gave no clearly lower state that it holds tightly. Last, this hybrid relaxed the defect straight from each supplied structure. At +5, +4 and +3 that gave the state that counts, whose gain on relaxing is from there.", "That changed their energies by −0.07 eV at +5, +0.01 eV at +4, +0.04 eV at +3, −0.02 eV at +2 and −0.10 eV at +1. HSE06 wasn't run in that cell, and its energies at those charges are given the same changes. Any other charge takes the change of the nearest one that was repeated.", "As the Fermi level rises through the gap, the defect's charge goes from +5 to +4, then +3, then +2, then +1, then 0. (+5/+4) lies 0.44 eV above the valence-band top and 1.67 eV below the conduction-band bottom. (+4/+3) lies 0.90 eV above the valence-band top and 1.21 eV below the conduction-band bottom. (+3/+2) lies 1.67 eV above the valence-band top and 0.44 eV below the conduction-band bottom. (+2/+1) lies 1.84 eV above the valence-band top and 0.26 eV below the conduction-band bottom. (+1/0) isn't settled: at a charge of 0, a further electron may well be held like the one before it, but this method can't show by how much. It isn't known whether the defect can turn negative.", "Counting from the valence-band top, the study from r²SCAN's energies, in the same gap, has (+5/+4) at 0.43 eV; (+4/+3) at 0.95 eV; (+3/+2) at 1.55 eV; (+2/+1) at 1.82 eV; (+1/0) not settled.", "At a charge of +3, with two unpaired electrons and 71% of the atoms' spin on one Ta, it has 4 S at 2.40 to 2.46 Å, and one Cd atom has moved 3.0 Å away from it. At a charge of +4, with one unpaired electron and 70% of the atoms' spin on one Ta, it has 4 S at 2.35 Å, and one Cd atom has moved 2.9 Å away from it. At a charge of +2, with one unpaired electron and 74% of the atoms' spin on one Ta, it has 3 S at 2.32 to 2.39 Å and 1 Cd at 2.59 Å, and one Cd atom has moved 1.4 Å away from it. At a charge of +5, it has 4 S at 2.29 Å, and one Cd atom has moved 3.0 Å away from it. At a charge of +1, with two unpaired electrons and 71% of the atoms' spin on one Ta, it has 3 S at 2.42 Å and 1 Cd at 2.59 Å, and one Cd atom has moved 1.4 Å away from it.", "The defect's own relaxation in HSE06 gained 0.01 eV at +5, 0.01 eV at +4, 0.01 eV at +3, 0.01 eV at +2 and 0.03 eV at +1.", "At a charge of +4 the defect can capture an electron from the conduction-band bottom, which frees 1.21 eV. The atoms then move, by 4.3 amu^½ Å in mass-weighted distance, and give 0.44 eV to phonons, so the emission peaks at 0.77 eV. Of that relaxation, 0.10 eV is the correction for the cell's size, mostly for the ions' polarisation beyond it. The motion and its forces are only those within the cell. By the forces that set off that motion, the phonons' mean energy is 27 meV, and so the Huang–Rhys factor is 16. That makes the band 0.26 eV wide at half its height in the cold, and 0.37 eV at 300 K. The two states' parabolas cross 0.34 eV up, which is the classical barrier to capture without light. Any error in HSE06's gap passes into these energies. Stiff modes rule the phonons' mean energy, so the Huang–Rhys factor is a lower bound. This isn't the light of a transition within Ta's own d or f shells, which wasn't calculated. This hybrid's light, as it's calculated here, wasn't checked against measurement.", "Where Ta has a partly filled d or f shell, its levels are less sure, since its starting structures and spins come mostly from semilocal functionals, and a hybrid too can misplace such a shell. At a charge of +5 the correction for the cell's size is 4.1 eV. It takes the charge as a point, and hasn't been tested here at so high a charge, so what rests on that state is less sure than usual.", "The charge +2 is stable by only 0.09 eV, which is within this method's error, so it may not be stable at all."], "on DD-RSH-CAM": ["Our DFT code then relaxed the perfect cell and ten of the defect's structures in DD-RSH-CAM, on the same lattice. The perfect cell's atoms hardly moved. The valence-band top is the perfect cell's highest level, moved by DD-RSH-CAM's step from its k-point to the true top, and the gap of 2.7 eV is DD-RSH-CAM's by our DFT code. DD-RSH-CAM's share of exact exchange falls from 100% at short range to 18% at long range, which is the inverse of the crystal's electronic permittivity, and is half way between at 0.4 Å.", "At each structure's end our DFT code searched for a lower electronic state, with the net spin free. The atoms were held in that search, so it can miss a state that is lower only once they have moved. For the states that count it found none more than 0.03 eV lower.", "Last, this hybrid relaxed the defect straight from each supplied structure. At +5, +4 and +3 that gave the state that counts, whose gain on relaxing is from there.", "That changed their energies by −0.07 eV at +5, +0.01 eV at +4, +0.04 eV at +3, −0.02 eV at +2 and −0.10 eV at +1. DD-RSH-CAM wasn't run in that cell, and its energies at those charges are given the same changes. Any other charge takes the change of the nearest one that was repeated.", "It takes more than one electron at once, but there the charge +2 lies 0.06 eV higher, so near that a negative U isn't shown. (+1/0) isn't settled: at a charge of 0, a further electron may well be held like the one before it, but this method can't show by how much. It isn't known whether the defect can turn negative.", "Counting from the valence-band top, the study from r²SCAN's energies, in HSE06's gap of 2.1 eV, has (+5/+4) at 0.43 eV; (+4/+3) at 0.95 eV; (+3/+2) at 1.55 eV; (+2/+1) at 1.82 eV; (+1/0) not settled. That puts (+5/+4) 1.67 eV, (+4/+3) 1.16 eV, (+3/+2) 0.56 eV and (+2/+1) 0.29 eV below HSE06's conduction-band bottom.", "At a charge of +3, with two unpaired electrons and 73% of the atoms' spin on one Ta, it has 4 S at 2.39 to 2.46 Å, and one Cd atom has moved 3.0 Å away from it. At a charge of +4, with one unpaired electron and 73% of the atoms' spin on one Ta, it has 4 S at 2.35 Å, and one Cd atom has moved 2.9 Å away from it. At a charge of +5, it has 4 S at 2.29 Å, and one Cd atom has moved 3.0 Å away from it. At a charge of +1, with two unpaired electrons and 73% of the atoms' spin on one Ta, it has 3 S at 2.42 Å and 1 Cd at 2.59 Å, and one Cd atom has moved 1.4 Å away from it.", "The defect's own relaxation in DD-RSH-CAM gained 0.01 eV at +5, 0.01 eV at +4, 0.02 eV at +3, 0.01 eV at +2 and 0.03 eV at +1.", "Of that relaxation, 0.11 eV is the correction for the cell's size, mostly for the ions' polarisation beyond it. The motion and its forces are only those within the cell. By the forces that set off that motion, the phonons' mean energy is 30 meV, and so the Huang–Rhys factor is 17. That makes the band 0.28 eV wide at half its height in the cold, and 0.39 eV at 300 K. The two states' parabolas cross 0.59 eV up, which is the classical barrier to capture without light. Any error in DD-RSH-CAM's gap passes into these energies. Stiff modes rule the phonons' mean energy, so the Huang–Rhys factor is a lower bound. This isn't the light of a transition within Ta's own d or f shells, which wasn't calculated. This hybrid's light, as it's calculated here, wasn't checked against measurement.", "Where Ta has a partly filled d or f shell, its levels are less sure, since its starting structures and spins come mostly from semilocal functionals, and a hybrid too can misplace such a shell. At a charge of +5 the correction for the cell's size is 4.2 eV. It takes the charge as a point, and hasn't been tested here at so high a charge, so what rests on that state is less sure than usual."]}, "run_times": ["HSE06 single point, with a search for lower states, in our DFT code (54 atoms): 143 s on 8 vCPUs (AMD EPYC).", "HSE06 relaxation, with a search for lower states, in our DFT code, 9 runs (54 to 55 atoms): 67 to 1,597 s each on 8 vCPUs (AMD EPYC, Intel Xeon).", "HSE06 band edges of the host in our DFT code (2 atoms): 5 s on 16 vCPUs (AMD EPYC).", "DD-RSH-CAM single point, with a search for lower states, in our DFT code (54 atoms): 201 s on 8 vCPUs (AMD EPYC).", "DD-RSH-CAM relaxation, with a search for lower states, in our DFT code, 8 runs (54 to 55 atoms): 152 to 1,979 s each on 8 vCPUs (AMD EPYC, Intel Xeon).", "DD-RSH-CAM band edges of the host in our DFT code (2 atoms): 7 s on 16 vCPUs (AMD EPYC).", "HSE06 relaxation, with a search for lower states, in our DFT code, 3 runs (55 atoms): 17 to 27 s each on one H100.", "HSE06 single point, with a search for lower states, in our DFT code (55 atoms): 14 s on one H100.", "DD-RSH-CAM relaxation, with a search for lower states, in our DFT code, 3 runs (55 atoms): 22 to 39 s each on one H100.", "DD-RSH-CAM single point, with a search for lower states, in our DFT code (55 atoms): 21 s on one H100.", "HSE06 single point of a reference in our DFT code (1 atoms): 13 s on 8 vCPUs (AMD EPYC).", "r²SCAN single point, with a search for lower states, in our DFT code, 6 runs (54 to 55 atoms): 43 to 280 s each on 8 vCPUs (AMD EPYC, AMD EPYC 9755, Intel Xeon).", "r²SCAN single point of a reference in our DFT code (1 atoms): 4 s on 8 vCPUs (AMD EPYC).", "G₀W₀ of the host in our DFT code (2 atoms): 7 s on 16 vCPUs (AMD EPYC).", "G₀W₀ of a doped supercell in our DFT code (55 atoms): 249 s on 16 vCPUs (AMD EPYC 9755)."]}